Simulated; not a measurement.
{"formula": "AgGaI2Br2", "space_group": "P1", "property": "electric field gradients and quadrupole couplings", "method": {"name": "r²SCAN+rVV10", "program": "dft", "known_error": "In our tests on 74 crystals, 83 quadrupole couplings of various elements lay typically 10% from the measured ones, and within 25% four times in five, though small ones can be far off."}, "notes": ["The gradients are for atoms at rest. Vzz is the tensor's principal value of largest size. A coupling is the size of eQVzz/h, for the isotope's tabulated quadrupole moment Q (Stone, IAEA, INDC(NDS)-0833, 2021). A site's number counts its element's sites in the structure's order.", "Spin–orbit coupling is left out, which can move the gradients at and beside I. In our tests it moved some heavy elements' by next to nothing, and Bi's in Bi₂Se₃ by over half.", "The remaining notes are on the crystal's structure and ground state.", "r²SCAN+rVV10 puts Cu's and Ag's filled d levels too high, so such a compound's gap is typically 1 to 2 eV too narrow, and can close.", "With spin–orbit coupling a gap in r²SCAN+rVV10 is usually too narrow, so it needn't be nearer the real one than the gap without."], "structure": {"cell": {"a": 6.098, "b": 6.067, "c": 7.001, "alpha": 113.86, "beta": 115.18, "gamma": 90.33}, "sites": [["Ag", "1a", 0, 0, 0], ["Ga", "1a", 0.7652, 0.2472, 0.4992], ["I", "1a", 0.4203, 0.8578, 0.2514], ["I", "1a", 0.6145, 0.5844, 0.7451], ["Br", "1a", 0.1245, 0.1552, 0.7387], ["Br", "1a", 0.8608, 0.379, 0.2642]], "relaxed_in": "r²SCAN+rVV10", "starting_structure": "a calculated one from the Open Quantum Materials Database"}, "values": {"sites": {"Ag": {"Vzz_1e21_V_per_m2": 1.17, "asymmetry": 0.75}, "Ga": {"Vzz_1e21_V_per_m2": 0.68, "asymmetry": 0.41, "isotope": "69Ga", "quadrupole_coupling_size_MHz": 2.82, "highest_NQR_line_MHz": 1.45}, "I1": {"Vzz_1e21_V_per_m2": 53.0, "asymmetry": 0.6, "isotope": "127I", "quadrupole_coupling_size_MHz": 882, "highest_NQR_line_MHz": 249}, "I2": {"Vzz_1e21_V_per_m2": 53.9, "asymmetry": 0.64, "isotope": "127I", "quadrupole_coupling_size_MHz": 896, "highest_NQR_line_MHz": 252}, "Br1": {"Vzz_1e21_V_per_m2": 34.2, "asymmetry": 0.54, "Vzz_axis": "towards a neighbouring Ga", "isotope": "79Br", "quadrupole_coupling_size_MHz": 255, "highest_NQR_line_MHz": 134}, "Br2": {"Vzz_1e21_V_per_m2": 34.6, "asymmetry": 0.58, "Vzz_axis": "towards a neighbouring Ga", "isotope": "79Br", "quadrupole_coupling_size_MHz": 258, "highest_NQR_line_MHz": 136}}}, "ground_state": {"method": "r²SCAN+rVV10", "program": "dft", "energy_above_hull_meV_per_atom": 4, "magnetic_order": "none"}, "notes_on_the_results": {"notes": ["By Löwdin's projections, Br1's p orbital along the axis of Vzz holds 1.57 electrons, and the two across it 1.89 each on average; Br2's p orbital along the axis of Vzz holds 1.57 electrons, and the two across it 1.89 each on average. These counts move charge from anions to cations, so they compare only between sites with like neighbours, and to about 0.03 electron. In our tests such counts followed large changes of a gradient, but not always those of about 10%."]}, "run_times": {"this_property": ["r²SCAN+rVV10 single point with electric field gradients (6 atoms, 180 k-points): 22 s on 16 vCPUs (Intel Xeon).", "r²SCAN+rVV10 single point (6 atoms, 180 k-points): 25 s on 16 vCPUs (Intel Xeon).", "Together these used 13 vCPU-minutes."]}}